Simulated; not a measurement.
{"material": "amorphous SiO₂/largely crystalline HfO₂ with an oxide layer of 75% Li and 25% Mo", "family": "dipole layers between amorphous silica and largely crystalline hafnia", "design": {"dopant": "Mo", "codopant": "Li", "share": 75}, "added_cations_1e14_per_cm2": {"Li": 5.44, "Mo": 1.81}, "method": "Learned potentials made this structure. NEP89 quenched the two films, and PET-MAD relaxed them, and then, with every mass set to 25 u, melted the middle of the stack at 5000 K, held it at 3200 K for 4.5 ps, cooled it to 1400 K in 9 ps and then to 100 K, and relaxed it. r²SCAN at 500 eV (PAW, Γ point, dipole correction) then relaxed it for up to 12 steps, towards 0.12 eV/Å. Atoms tagged 0 stayed where the potentials put them, and those tagged 2 moved as one body. The undoped stacks' and crystalline oxides' values were calculated beforehand in the DFT code, with the same PAW files. A threshold shift is the vacuum step of a blank, which is the same stack with a layer of HfO₂, less this stack's.", "check_against_measurements": "This method missed its check: for six elements, differences between mean shifts were 0.32 V off, where 0.25 was allowed and predicting no change gives 0.44. That supports a large change's direction, and not its size. The other quantities are unchecked. No measured shift was compared for Li. No measured shift was compared for Mo.", "limits": "There is no silicon channel, gate metal or fixed charge, and the layer was put at the interface by hand. The potentials have no explicit long-range electrostatics. PET-MAD's energies favour large dipoles more than r²SCAN's do, so it probably exaggerates differences between layers. The slab's free faces can set its gap. The melt's height is fixed by an assumed volume for each oxide, which the added thickness mostly repeats.", "note": "This is one small glass. Its step scatters from glass to glass by 0.6 to 1.2 V, depending on the layer, so only the mean of many is a prediction. A state's shares are as the DFT code divides it among the atoms, and another division would give other shares.", "zero_of_the_shifts": "The blank only adds HfO₂ to HfO₂, which should shift nothing, yet its vacuum step lies 0.26 ± 0.05 V from that of the stack with no layer, for an unknown cause. So the zero of these shifts is unsure by about that much, and those from the blank were mostly more negative than the measured ones.", "threshold_shift_of_all_cells_V": {"mean": -0.818, "standard_error": 0.082, "cells": 128, "mean_from_the_stack_with_no_layer": -0.553}, "r2SCAN": {"vacuum_step_hafnia_less_silica_eV": 0.589, "slab_gap_eV": 1.624, "highest_filled_state_shares": {"O": 0.94, "Si": 0.0, "Hf": 0.05, "Li": 0.01, "Mo": 0.0}, "lowest_empty_state_shares": {"O": 0.4, "Si": 0.01, "Hf": 0.04, "Li": 0.0, "Mo": 0.56}, "threshold_shift_V": -2.148, "largest_force_left_eV_per_angstrom": 0.072, "dopants": {"Li": {"effective_coordination_number": 3.19, "oxygen_bond_angstrom": 1.947, "share_of_its_oxygens_on_Si": 0.64, "share_of_its_oxygens_on_Hf": 0.64}, "Mo": {"effective_coordination_number": 4.54, "oxygen_bond_angstrom": 1.824, "share_of_its_oxygens_on_Si": 0.22, "share_of_its_oxygens_on_Hf": 0.56}}, "Si_O_Si_bridges": 40, "oxygens_on_one_Si": 16, "O_O_bonds": 0}, "structure_from_the_learned_potentials": {"cell_angstrom": [10.5, 10.5, 28.0], "elements": "O O Si O O O O Si Si O O Si O O O Si O O Si Si Si O O Si O O O Si O O Si Si O O O O O Si Si O O O Si Si O O Si O O Si O O O O O O O O O Si O Si Si O O O O Si Si O O Si O Hf O Hf O Hf Hf O O Hf Hf O O O O Hf O O O O O O O Hf O Hf O Hf O Hf O O Hf O O Hf O O O Hf O Hf O O O O O Hf O O O Hf O O O O Hf Hf O Hf Hf Hf O O O Hf O O O O O Hf Li O Mo Li Li O Li O Mo Li Li O O O O O O", "tags": "01110100010100111001001000001100110001001010111011101010000110101111011111221112112122221122211211111212211122222222111112111212122112122221122211111111111111111", "positions_angstrom": [[2.293, 9.936, 7.101], [7.696, 0.872, 10.088], [4.236, 8.097, 13.654], [2.731, 5.841, 10.442], [10.026, 10.475, 7.306], [0.15, 5.356, 16.67], [7.614, 9.796, 5.997], [3.198, 8.731, 6.507], [0.568, 2.601, 8.574], [6.339, 0.418, 12.821], [9.346, 1.275, 5.209], [4.954, 0.147, 12.061], [1.461, 1.271, 8.582], [9.196, 4.045, 5.341], [6.138, 2.929, 12.269], [6.316, 6.44, 9.696], [5.718, 7.482, 13.931], [6.15, 9.936, 8.153], [1.002, 10.329, 8.001], [6.698, 4.266, 11.546], [3.392, 6.002, 7.383], [3.493, 7.612, 7.659], [0.267, 7.757, 15.208], [0.441, 7.893, 5.706], [5.853, 1.203, 6.191], [0.282, 7.858, 7.348], [1.754, 5.787, 7.449], [6.083, 5.442, 6.648], [7.99, 6.541, 9.867], [3.922, 1.329, 12.366], [0.398, 6.431, 8.158], [9.341, 2.633, 6.13], [5.87, 4.987, 10.354], [3.512, 3.271, 10.63], [2.081, 8.043, 5.434], [0.166, 2.857, 7.032], [4.703, 9.292, 6.025], [2.9, 4.418, 9.676], [6.062, 10.117, 6.536], [10.09, 9.16, 5.125], [3.734, 3.969, 13.218], [6.029, 2.026, 8.652], [2.228, 6.526, 11.868], [9.2, 10.286, 5.901], [1.107, 9.44, 9.368], [1.434, 3.828, 9.188], [0.646, 9.192, 10.916], [9.614, 5.577, 7.563], [9.112, 1.84, 12.06], [3.328, 2.8, 12.171], [9.754, 2.423, 9.484], [6.267, 6.156, 8.091], [3.535, 6.86, 12.793], [4.55, 5.86, 6.182], [0.731, 10.472, 11.884], [10.116, 6.56, 5.194], [7.469, 5.895, 5.875], [5.995, 3.833, 6.652], [8.076, 2.392, 7.11], [6.278, 0.573, 9.35], [1.571, 7.98, 11.494], [9.087, 5.544, 5.986], [8.597, 2.136, 10.578], [3.85, 4.76, 8.352], [9.588, 8.682, 10.74], [1.328, 5.445, 12.612], [5.584, 7.669, 10.265], [9.282, 7.1, 10.685], [6.465, 2.39, 7.134], [7.997, 3.678, 10.666], [0.029, 6.457, 9.73], [1.045, 6.677, 16.033], [6.574, 9.569, 19.295], [0.712, 5.877, 18.815], [4.752, 0.446, 20.865], [8.244, 1.708, 22.444], [1.728, 9.883, 16.871], [1.997, 4.19, 14.325], [0.188, 1.444, 13.117], [6.49, 2.859, 22.873], [3.434, 8.567, 14.958], [8.653, 2.115, 18.472], [9.99, 4.294, 21.342], [2.597, 4.57, 19.012], [4.752, 5.696, 20.86], [9.997, 0.418, 22.818], [1.241, 0.452, 20.861], [4.746, 6.956, 22.442], [10.472, 3.561, 14.21], [1.677, 7.172, 17.475], [10.0, 8.109, 22.871], [8.248, 8.424, 21.058], [4.749, 8.423, 21.053], [8.307, 8.932, 14.145], [7.235, 0.611, 15.165], [4.745, 1.708, 22.444], [5.212, 2.355, 14.876], [8.288, 8.482, 18.736], [8.247, 5.91, 15.081], [7.671, 7.04, 13.656], [9.682, 7.05, 18.947], [1.242, 1.709, 22.443], [9.151, 6.582, 12.194], [1.241, 3.176, 21.052], [1.243, 6.959, 22.438], [3.004, 9.491, 19.184], [2.216, 5.891, 15.217], [2.147, 2.963, 17.914], [6.501, 0.418, 22.816], [4.744, 3.17, 21.05], [2.994, 5.666, 22.804], [9.997, 9.546, 21.345], [8.24, 5.702, 20.861], [2.993, 4.289, 21.339], [8.242, 3.175, 21.054], [1.236, 5.699, 20.858], [4.851, 9.992, 17.118], [3.332, 1.585, 18.512], [7.851, 3.082, 14.434], [9.177, 4.312, 15.64], [4.342, 6.96, 17.518], [2.994, 8.106, 22.87], [6.37, 4.452, 19.235], [5.361, 6.078, 18.905], [2.251, 3.118, 15.964], [6.495, 5.666, 22.817], [10.237, 0.277, 14.672], [6.494, 8.108, 22.875], [5.155, 0.536, 18.714], [6.5, 9.542, 21.347], [8.252, 0.451, 20.863], [1.272, 0.006, 18.652], [3.419, 8.66, 17.05], [6.493, 4.293, 21.344], [9.0, 0.777, 17.005], [9.992, 2.86, 22.871], [2.994, 0.417, 22.812], [8.246, 6.956, 22.446], [2.993, 2.858, 22.869], [6.756, 1.675, 18.546], [10.029, 4.302, 19.247], [1.246, 8.426, 21.048], [9.991, 5.668, 22.814], [2.997, 9.542, 21.344], [1.183, 9.335, 15.157], [9.995, 9.703, 19.209], [6.548, 1.99, 13.95], [4.279, 8.765, 9.97], [8.226, 5.421, 18.983], [7.023, 6.982, 18.653], [10.102, 5.042, 12.743], [0.504, 1.89, 18.355], [8.666, 10.108, 15.541], [8.615, 4.8, 9.158], [4.919, 5.546, 13.26], [5.159, 0.089, 10.418], [6.846, 5.374, 12.683], [1.767, 2.585, 12.636], [4.275, 9.269, 12.495], [8.405, 3.555, 17.224], [8.356, 8.811, 16.739]]}, "structure_after_r2SCAN": {"cell_angstrom": [10.5, 10.5, 28.0], "elements": "O O Si O O O O Si Si O O Si O O O Si O O Si Si Si O O Si O O O Si O O Si Si O O O O O Si Si O O O Si Si O O Si O O Si O O O O O O O O O Si O Si Si O O O O Si Si O O Si O Hf O Hf O Hf Hf O O Hf Hf O O O O Hf O O O O O O O Hf O Hf O Hf O Hf O O Hf O O Hf O O O Hf O Hf O O O O O Hf O O O Hf O O O O Hf Hf O Hf Hf Hf O O O Hf O O O O O Hf Li O Mo Li Li O Li O Mo Li Li O O O O O O", "tags": "01110100010100111001001000001100110001001010111011101010000110101111011111221112112122221122211211111212211122222222111112111212122112122221122211111111111111111", "positions_angstrom": [[2.293, 9.936, 7.101], [7.73, 0.854, 10.04], [4.334, 8.02, 13.535], [2.745, 5.785, 10.423], [10.026, 10.475, 7.306], [0.399, 5.175, 16.358], [7.614, 9.796, 5.997], [3.198, 8.731, 6.507], [0.568, 2.601, 8.574], [6.409, 0.349, 12.792], [9.346, 1.275, 5.209], [5.028, 0.123, 12.042], [1.461, 1.271, 8.582], [9.196, 4.045, 5.341], [6.149, 2.823, 12.196], [6.368, 6.387, 9.702], [5.802, 7.443, 13.868], [6.15, 9.936, 8.153], [1.002, 10.329, 8.001], [6.715, 4.191, 11.559], [3.392, 6.002, 7.383], [3.493, 7.612, 7.659], [0.532, 7.608, 15.0], [0.441, 7.893, 5.706], [5.853, 1.203, 6.191], [0.282, 7.858, 7.348], [1.754, 5.787, 7.449], [6.083, 5.442, 6.648], [8.042, 6.497, 9.842], [3.945, 1.245, 12.366], [0.398, 6.431, 8.158], [9.341, 2.633, 6.13], [5.949, 4.915, 10.317], [3.574, 3.21, 10.577], [2.081, 8.043, 5.434], [0.166, 2.857, 7.032], [4.703, 9.292, 6.025], [2.925, 4.371, 9.666], [6.062, 10.117, 6.536], [10.09, 9.16, 5.125], [3.802, 3.878, 13.185], [6.029, 2.026, 8.652], [2.266, 6.462, 11.851], [9.2, 10.286, 5.901], [1.092, 9.406, 9.337], [1.451, 3.81, 9.184], [0.689, 9.138, 10.894], [9.614, 5.577, 7.563], [9.166, 1.709, 12.041], [3.407, 2.729, 12.121], [9.756, 2.432, 9.476], [6.267, 6.156, 8.091], [3.632, 6.792, 12.678], [4.55, 5.86, 6.182], [0.833, 10.433, 11.815], [10.116, 6.56, 5.194], [7.469, 5.895, 5.875], [5.995, 3.833, 6.652], [8.076, 2.392, 7.11], [6.291, 0.568, 9.338], [1.633, 7.926, 11.449], [9.087, 5.544, 5.986], [8.624, 2.094, 10.591], [3.85, 4.76, 8.352], [9.629, 8.621, 10.766], [1.365, 5.386, 12.598], [5.667, 7.622, 10.292], [9.317, 7.044, 10.686], [6.465, 2.39, 7.134], [8.073, 3.645, 10.73], [0.063, 6.413, 9.73], [1.304, 6.534, 15.835], [6.862, 9.302, 19.043], [0.985, 5.613, 18.577], [5.062, 0.128, 20.616], [8.554, 1.39, 22.195], [1.984, 9.652, 16.675], [2.062, 4.066, 14.285], [0.282, 1.389, 13.07], [6.8, 2.541, 22.624], [3.51, 8.483, 14.809], [8.93, 1.982, 18.376], [10.3, 3.976, 21.093], [2.94, 4.288, 18.786], [5.062, 5.378, 20.611], [10.307, 0.1, 22.569], [1.551, 0.133, 20.612], [5.056, 6.638, 22.192], [10.539, 3.392, 14.088], [1.911, 6.963, 17.305], [10.31, 7.791, 22.622], [8.558, 8.106, 20.809], [5.059, 8.105, 20.804], [8.414, 8.874, 13.998], [7.57, 0.637, 15.022], [5.055, 1.39, 22.195], [5.359, 2.232, 14.876], [8.534, 8.181, 18.512], [8.308, 5.897, 15.091], [7.742, 6.975, 13.629], [9.913, 6.695, 18.695], [1.552, 1.391, 22.194], [9.206, 6.465, 12.169], [1.551, 2.857, 20.802], [1.554, 6.641, 22.189], [3.299, 9.181, 18.936], [2.53, 5.771, 15.065], [2.337, 2.667, 17.791], [6.811, 0.1, 22.567], [5.054, 2.852, 20.8], [3.304, 5.348, 22.554], [10.307, 9.228, 21.096], [8.55, 5.384, 20.612], [3.303, 3.971, 21.09], [8.552, 2.856, 20.804], [1.546, 5.381, 20.609], [5.154, 9.76, 16.89], [3.576, 1.307, 18.303], [7.888, 3.193, 14.23], [9.259, 4.241, 15.47], [4.613, 6.704, 17.256], [3.304, 7.788, 22.62], [6.697, 4.147, 18.978], [5.595, 5.72, 18.63], [2.357, 2.91, 15.845], [6.805, 5.348, 22.568], [10.486, 0.118, 14.573], [6.804, 7.79, 22.626], [5.465, 0.294, 18.493], [6.81, 9.223, 21.098], [8.562, 0.133, 20.614], [1.514, -0.302, 18.451], [3.7, 8.447, 16.919], [6.803, 3.975, 21.095], [9.203, 0.532, 16.906], [10.302, 2.542, 22.622], [3.304, 0.099, 22.562], [8.556, 6.638, 22.196], [3.303, 2.54, 22.62], [7.054, 1.439, 18.374], [10.355, 3.959, 18.968], [1.557, 8.108, 20.798], [10.301, 5.349, 22.564], [3.308, 9.224, 21.095], [1.551, 9.15, 14.938], [10.282, 9.327, 18.973], [6.7, 1.902, 13.939], [4.272, 8.63, 10.422], [8.47, 5.192, 18.75], [7.228, 6.698, 18.448], [10.157, 4.856, 12.571], [0.697, 1.556, 18.212], [8.939, 9.955, 15.432], [8.691, 4.736, 9.211], [4.967, 5.442, 13.401], [5.188, 0.092, 10.407], [6.853, 5.316, 12.679], [1.83, 2.533, 12.526], [4.361, 9.197, 12.374], [8.667, 3.328, 17.02], [8.644, 8.574, 16.533]]}, "run_times": ["melt and quench of 2 cells with the learned potential PET-MAD, 64 runs (161 atoms): 2,026 to 5,312 s each on 4 vCPUs (AMD EPYC, Intel Xeon).", "r²SCAN relaxation, 128 runs (161 atoms): 101 to 1,311 s each on 16 vCPUs (AMD EPYC, Intel Xeon).", "HSE06 single point, 4 runs (161 atoms): 416 to 1,036 s each on 16 vCPUs (AMD EPYC, Intel Xeon)."]}